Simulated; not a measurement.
{"formula": "Cu4(NH3)(CN2)2", "space_group": "P6_3mc", "property": "relaxed structure and formation energy", "method": {"name": "r²SCAN", "program": "dft", "known_error": "On compounds other than oxides and halides in our tests, it missed measured formation enthalpies by 0.06 eV per atom and volumes by 1.6% on average. Its competing phases and elements may have used any of our builds. Put on one zero, their energies agreed within 0.13 meV per atom in nine of ten, but about one magnetic run in fifty ended in another state."}, "notes": ["A learned potential took the relaxation's first steps, and DFT finished it. No distortion of lower symmetry was looked for, except any that an order of spins or orbitals brings, so the crystal may be unstable against one.", "The hull is built from a list of measured and predicted phases of these elements, in the same method. Most of those were relaxed by a learned potential and then loosely by DFT, which in a few left the potential's cell as it was.", "In our tests the cohesive energies of 22 transition metals missed by 0.4 eV per atom on average, and a compound carries its elements' errors in proportion.", "The formation energy leaves out zero-point energy, which matters with so much hydrogen, and in our tests those of compounds rich in N–H bonds lay 0.06 to 0.19 eV per atom below their measured enthalpies.", "An organic compound can lie far above the hull and still keep, since its bonds change only over high barriers.", "A label such as Cu1 counts that element's sites, in the structure's order.", "The formation energy is relative to fcc Cu, graphite, N₂ molecules and H₂ molecules.", "Our list of phases has no other structure of this formula, so none was compared.", "The relaxed crystal is itself among the listed phases, one from the Materials Project.", "The gap in r²SCAN is typically 20 to 30% too narrow, by our tests."], "structure": {"cell": {"a": 5.616, "c": 10.948}, "sites": [["Cu", "2b", "1/3", "2/3", 0], ["Cu", "6c", 0.1678, 0.8322, 0.4826], ["C", "2a", 0, 0, 0.1874], ["C", "2b", "1/3", "2/3", 0.2758], ["N", "2a", 0, 0, 0.0704], ["N", "2a", 0, 0, 0.296], ["N", "2b", "1/3", "2/3", 0.1681], ["N", "2b", "1/3", "2/3", 0.3927], ["N", "2b", "1/3", "2/3", 0.8228], ["H", "6c", 0.2355, 0.7645, 0.7893]], "relaxed_in": "r²SCAN", "before_relaxation": {"source": "a calculated one from the Open Quantum Materials Database", "space_group": "P6_3mc", "cell": {"a": 5.624, "c": 10.941}, "sites": [["Cu", "2b", "1/3", "2/3", 0], ["Cu", "6c", 0.1674, 0.8326, 0.4852], ["C", "2a", 0, 0, 0.1925], ["C", "2b", "1/3", "2/3", 0.2773], ["N", "2a", 0, 0, 0.075], ["N", "2a", 0, 0, 0.3021], ["N", "2b", "1/3", "2/3", 0.1686], ["N", "2b", "1/3", "2/3", 0.3947], ["N", "2b", "1/3", "2/3", 0.8217], ["H", "6c", 0.2346, 0.7654, 0.7887]]}}, "values": {"formation_energy_eV_per_atom": 0.071, "energy_above_hull_meV_per_atom": 180, "cohesive_energy_eV_per_atom": 4.34, "band_gap_eV": 2.1, "gap_is_direct": false, "least_direct_gap_eV": 2.13, "density_g_per_cm3": 3.9, "volume_Å3_per_atom": 10.68, "magnetic_order": "none", "dimensions_of_bonding": 3, "is_polar": true, "nearest_neighbours_Å": {"N–H": 1.02, "C–N": 1.18, "Cu–N": 1.84}, "neighbours": {"Cu1": "2 N at 1.84 and 1.94 Å (180° apart) and 6 Cu at 2.81 Å", "Cu2": "3 N (2 at 1.89 and 1 at 2.62 Å, the nearest two 179° apart) and 6 Cu (2 at 2.79, 2 at 2.81 and 2 at 2.83 Å)", "C1 and C2": "2 N at 1.18 to 1.28 Å (180° apart)", "N1 and N4": "1 C at 1.28 Å and 3 Cu at 1.89 Å", "N2": "1 C at 1.19 Å and 3 Cu at 2.62 Å", "N3": "1 C at 1.18 Å and 1 Cu at 1.84 Å (C–N–Cu 180°)", "N5": "3 H at 1.02 Å and 1 Cu at 1.94 Å", "H": "1 N at 1.02 Å, facing 1 N at 2.29 Å (N–H···N 157°)"}, "shortest_distances_of_other_pairs_Å": {"Cu–C": 2.77}, "lowest_mixture_of_other_formulas": [{"formula": "C3H6N6", "space_group": "P2_1/c", "share_of_atoms": 0.536, "formation_energy_eV_per_atom": -0.2}, {"formula": "Cu", "share_of_atoms": 0.286}, {"formula": "N2", "space_group": "Pa-3", "share_of_atoms": 0.143, "formation_energy_eV_per_atom": -0.016, "structure_is_from": "the Materials Project"}, {"formula": "C", "share_of_atoms": 0.036}], "energy_above_that_mixture_meV_per_atom": 180}, "notes_on_the_results": {"notes": ["Through its 2 N, Cu1 shares no corner. Through its 3 N, Cu2 shares edges with 2 Cu, and corners with 2 Cu (Cu–N–Cu 95°). That count leaves out C.", "No moments survive from a start with parallel spins.", "The band gap is indirect, from Γ to a point near k = (0.12, 0, 0). At their nearest, the two edges' k-points lie 0.16 Å⁻¹ apart. The least direct gap lies at a point near k = (0.07, 0.06, 0). Here k is in the reciprocal axes of the conventional cell."]}, "run_times": {"relaxation_and_ground_state": ["The learned potential PET-MAD, first guess at the structure, which DFT may not use (28 atoms): 17 s on 4 vCPUs (AMD EPYC).", "r²SCAN single point, 2 runs (28 atoms): 25 s (48 k-points, spin-polarised) and 33 s (196 k-points) on 4 vCPUs (AMD EPYC).", "r²SCAN relaxation (28 atoms, 48 k-points, 6 steps): 11 s on 16 vCPUs (AMD EPYC).", "r²SCAN single point with band energies (28 atoms, 48 k-points, bands at 37 k-points): 13 s on 16 vCPUs (AMD EPYC).", "r²SCAN single point with band energies, 2 runs (28 atoms, 48 k-points, bands at 14 k-points): 23 to 25 s each on 4 vCPUs (AMD EPYC).", "Together these used 15 vCPU-minutes."]}}